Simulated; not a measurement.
{"formula": "AgGaS2", "space_group": "I-42d", "property": "the optical frequencies, with the atoms that move in each", "method": {"name": "lattice dynamics at Γ, starting from the crystal as relaxed in AM05", "program": "VASP 6.6.1", "run_in": "AM05", "as_run": ["VASP calculated the vibrations at Γ from displacements in AM05, for the relaxed crystal."], "in_general": "The harmonic frequencies at the zone centre of the primitive cell are calculated in the ground state's own method and magnetic order, for a metal or an insulator. They leave out the longitudinal shift, anharmonicity and the rest of the zone, so they can't show that a crystal is stable. Against 15 or more crystals' measurements, r²SCAN's and HSE06's highest frequency was typically 2 or 3% off, more if soft. Our DFT code gives the force constants, or VASP the forces on displaced atoms, from which our own scripts take them. The scripts impose the crystal's symmetry and the acoustic sum rule, and find the modes."}, "notes": ["VASP calculated the vibrations at Γ from displacements in AM05, for the relaxed crystal."], "values": {"lowest_optical_vibration_at_Γ_in_cm⁻¹": 38, "highest_vibration_at_Γ_without_the_longitudinal_shift_in_cm⁻¹": 347}, "structure": {"cell": {"a": 5.666, "c": 10.535}, "sites": [["Ag", "4a", 0, 0, 0], ["Ga", "4b", 0, 0, 0.5], ["S", "8d", 0.2826, 0.25, 0.125]], "relaxed_in": "AM05", "starting_structure": "a measured one from the Crystallography Open Database"}, "notes_on_the_results": {"notes": ["Optical vibrations at Γ in cm⁻¹, each with the element that has the largest share of its kinetic energy: 38 (×2, 82% Ag), 61 (91% Ag), 66 (47% Ag), 96 (×2, 47% Ga), 154 (×2, 60% Ga), 185 (74% Ga), 210 (81% S), 227 (×2, 84% S), 250 (100% S), 286 (100% S), 309 (×2, 61% S), 323 (79% S), 341 (100% S), 347 (×2, 82% S), 347 (81% S). In a polar crystal these are the transverse frequencies.", "Each element's frequency in cm⁻¹, if one of its atoms moved in every primitive cell, all in step, with the other atoms held, as a root mean square over sites and directions: Ag 88, Ga 196 and S 274. The root mean square of all the frequencies at Γ, with the three acoustic ones as zero, is 221 cm⁻¹."]}, "run_times": {"this_calculation": ["VASP, AM05 forces in one displaced cell for Γ phonons, 14 runs (8 atoms): from 99 s (147 k-points) to 22 min (600 k-points) on 16 vCPUs, summing to 86 min."]}}